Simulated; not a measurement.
{"formula": "NbMn2Pd9", "space_group": "P4/mmm", "property": "relaxed structure and formation energy", "method": {"name": "r²SCAN", "program": "dft", "known_error": "On magnetic metals in our tests, it missed measured formation enthalpies by 0.08 eV per atom and volumes by 2% on average. Its competing phases and elements may have used any of our builds. Put on one zero, their energies agreed within 0.13 meV per atom in nine of ten, but about one magnetic run in fifty ended in another state."}, "notes": ["A learned potential took the relaxation's first steps, and DFT finished it. No distortion of lower symmetry was looked for, except any that an order of spins or orbitals brings, so the crystal may be unstable against one.", "The hull is built from a list of measured and predicted phases of these elements, in the same method. Most of those were relaxed by a learned potential and then loosely by DFT, which in a few left the potential's cell as it was.", "In our tests the cohesive energies of 22 transition metals missed by 0.4 eV per atom on average, and a compound carries its elements' errors in proportion.", "The states at the Fermi level are averaged over about 0.1 eV.", "A label such as Pd1 counts that element's sites, in the structure's order.", "The formation energy is relative to bcc Nb, antiferromagnetic δ-Mn (lower in r²SCAN than its usual form) and fcc Pd (ferromagnetic in r²SCAN, unlike the real metal; the moments lower that metal by about 10 meV per Pd atom).", "Our list of phases has no other structure of this formula, so none was compared.", "r²SCAN can give a metal moments that are too large, or that the real one lacks, and can choose the wrong order."], "caution": "Some of these results are doubtful; see the notes after them.", "values": {"formation_energy_eV_per_atom": -0.409, "energy_above_hull_meV_per_atom": 14, "cohesive_energy_eV_per_atom": 4.56, "band_gap_eV": 0.0, "states_at_fermi_level_per_eV_per_atom": 0.55, "unenhanced_sommerfeld_coefficient_mJ_per_K2_per_mol_of_atoms": 1.29, "density_g_per_cm3": 10.69, "volume_Å3_per_atom": 15.02, "magnetic_order": "antiferromagnetic", "kind_of_order_is_decided_in_this_method": false, "net_moment_μB_per_formula_unit": 0.0, "dimensions_of_bonding": 3, "is_polar": false, "nearest_neighbours_Å": {"Mn–Pd": 2.73, "Nb–Pd": 2.75, "Pd–Pd": 2.75}, "neighbours": {"Nb": "12 Pd (8 at 2.75 and 4 at 2.77 Å) [cuboctahedron]", "Mn": "12 Pd (4 at 2.73, 4 at 2.77 and 4 at 2.84 Å) [cuboctahedron]", "Pd1": "8 Pd at 2.75 Å and 4 Nb at 2.77 Å [cuboctahedron]", "Pd2": "4 Mn at 2.73 Å and 8 Pd (4 at 2.77 and 4 at 2.78 Å) [cuboctahedron]", "Pd3": "4 Mn at 2.77 Å and 8 Pd at 2.78 Å [cuboctahedron]", "Pd4": "2 Nb at 2.75 Å, 8 Pd (2 at 2.75, 4 at 2.77 and 2 at 2.78 Å) and 2 Mn at 2.84 Å [cuboctahedron]"}, "shortest_distances_of_other_pairs_Å": {"Mn–Mn": 3.79, "Nb–Nb": 3.92, "Nb–Mn": 3.98}, "lowest_mixture_of_other_formulas": [{"formula": "NbMnPd6", "space_group": "P4/mmm", "share_of_atoms": 0.5, "formation_energy_eV_per_atom": -0.45, "structure_is_by_analogy": true}, {"formula": "MnPd2", "space_group": "Pnma", "share_of_atoms": 0.312, "formation_energy_eV_per_atom": -0.454, "structure_is_from": "the Materials Project"}, {"formula": "NbPd8", "space_group": "I4/mmm", "share_of_atoms": 0.188, "formation_energy_eV_per_atom": -0.299, "structure_is_from": "OQMD"}], "energy_above_that_mixture_meV_per_atom": 14}, "structure": {"cell": {"a": 3.918, "c": 11.745}, "sites": [["Nb", "1a", 0, 0, 0], ["Mn", "2g", 0, 0, 0.3386], ["Pd", "1c", 0.5, 0.5, 0], ["Pd", "2e", 0, 0.5, 0.5], ["Pd", "2h", 0.5, 0.5, 0.3315], ["Pd", "4i", 0, 0.5, 0.1638]], "relaxed_in": "r²SCAN", "before_relaxation": {"source": "a calculated one from the Alexandria database", "space_group": "P4/mmm", "cell": {"a": 3.947, "c": 11.789}, "sites": [["Nb", "1a", 0, 0, 0], ["Mn", "2g", 0, 0, 0.3396], ["Pd", "1c", 0.5, 0.5, 0], ["Pd", "2e", 0, 0.5, 0.5], ["Pd", "2h", 0.5, 0.5, 0.3323], ["Pd", "4i", 0, 0.5, 0.1651]]}}, "notes_on_the_results": {"notes": ["The relaxed crystal is itself among the listed phases, one from Alexandria.", "The magnetic order is undecided, since the lowest states are too close to rank with confidence."]}, "run_times": {"relaxation_and_ground_state": ["The learned potential PET-OMat, first guess at the structure, which DFT may not use (12 atoms): 9 s on 4 vCPUs (AMD EPYC).", "r²SCAN single point, 3 runs (12 atoms, spin-polarised): from 10 s (50 k-points) to 30 s (256 k-points, light settings) on 4 vCPUs (Intel Xeon), summing to 62 s.", "r²SCAN single point, 13 runs (spin-polarised): from 13 s (24 atoms, 128 k-points, light settings) to 74 s (48 atoms, 64 k-points, light settings) on 16 vCPUs (AMD EPYC), summing to 5.0 min.", "r²SCAN relaxation (12 atoms, 196 k-points, spin-polarised, 5 steps): 13 s on 16 vCPUs (AMD EPYC).", "r²SCAN single point with band energies (12 atoms, 486 k-points, bands at 126 k-points, spin-polarised): 44 s on 16 vCPUs (AMD EPYC).", "Together these used 99 vCPU-minutes."]}}